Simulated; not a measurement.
{"formula": "MgRuNbO6", "space_group": "P4_2nm", "property": "Mössbauer parameters", "of": {"nucleus": "99Ru"}, "method": {"name": "r²SCAN", "program": "dft", "known_error": "In our tests its isomer shifts missed 11 measured ones by 0.06 mm/s on average, of a range of 1.9."}, "notes": ["The parameters are for atoms at rest. Velocities are for the γ ray of 89.4 keV. The coupling is eQVzz, for the excited level's tabulated quadrupole moment Q of +231 mb (Stone, IAEA, INDC(NDS)-0833, 2021).", "The hyperfine field rests on the calculated magnetic order, leaves out its orbital and dipolar parts, which can be as large, and isn't given as a value. In our tests on two oxides, with parallel spins, it was 0.9 and 2.9 times the measured one.", "The isomer shift is against Ru metal, from the density at the nucleus by a straight line that is fitted to the measured shifts of 11 sites. Four of those are complex ions, which we calculated in salts of our own choice. We haven't compared this nucleus's calculated couplings with measured ones.", "The gradients are those of the magnetic state, whose order, uneven filling of the orbitals or slight distortion can give a site a gradient or an asymmetry that the structure's symmetry forbids.", "The gradient at Ru depends on how its open d shell is filled, which spin–orbit coupling, left out here, can change. In our tests on four salts of Fe with nearly degenerate d orbitals, the splittings were mostly 1.6 to 3 times too large.", "The remaining notes are on the crystal's structure and ground state.", "r²SCAN can choose the wrong magnetic order, or give one to a crystal that really has none."], "caution": "The crystal's structure or ground state is in some doubt; see the notes after the results.", "values": {"sites": {"Ru": {"isomer_shift_mm_per_s": 0.06, "quadrupole_coupling_mm_per_s": 0.12, "Vzz_1e21_V_per_m2": 1.53, "asymmetry": 0.76, "Vzz_axis": "at right angles to c (towards a neighbouring O)", "contact_hyperfine_field_T": null}}}, "structure": {"cell": {"a": 4.684, "c": 9.078}, "sites": [["Mg", "2a", 0, 0, 0], ["Ru", "2a", 0, 0, 0.3308], ["Nb", "2a", 0, 0, 0.6688], ["O", "4c", 0.1883, 0.1883, 0.4953], ["O", "4c", 0.1985, 0.1985, 0.1753], ["O", "4c", 0.2051, 0.2051, 0.823]], "relaxed_in": "r²SCAN", "starting_structure": "a calculated one from the Alexandria database"}, "ground_state": {"method": "r²SCAN", "program": "dft", "energy_above_hull_meV_per_atom": 44, "magnetic_order": "antiferromagnetic"}, "notes_on_the_results": {"notes": ["At Ru the calculation gives a contact hyperfine field of size 47.6 T.", "By Löwdin's projections, Ru's d orbitals hold 5.89 electrons, and dxy + dx²−y² − (dxz + dyz)/2 − dz² is −0.04, with z along the axis of Vzz. These counts move charge from anions to cations, so they compare only between sites with like neighbours, and to about 0.03 electron. A positive imbalance makes Vzz more positive, but uneven p orbitals, which aren't counted, often outweigh it.", "The remaining notes are on the crystal's structure and ground state.", "Without a U, the gap in r²SCAN of a compound with moments on an open d shell can be several times too narrow.", "The ground state leaves out spin–orbit coupling, which is strong on Ru, and can change or remove the moments, and with them the order and any gap."]}, "run_times": {"this_property": ["r²SCAN single point with electric field gradients (36 atoms, 100 k-points, spin-polarised): 23 s on 16 vCPUs (AMD EPYC).", "r²SCAN single point (36 atoms, 100 k-points, spin-polarised): 34 s on 16 vCPUs (AMD EPYC).", "Together these used 15 vCPU-minutes."]}}